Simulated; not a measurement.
{"formula": "RbSr4(BO3)3", "space_group": "Ama2", "property": "band gap", "method": {"name": "HSE06, without phonons or spin–orbit coupling, but for the values that name the coupling", "program": "dft"}, "notes": ["Coordinates of k are in the reciprocal axes of the conventional cell."], "values": {"band_gap_eV": 6.11, "gap_type": "direct", "valence_top_at": "Γ", "conduction_bottom_at": "Γ", "least_direct_gap_eV": 6.11, "band_gap_with_spin_orbit_eV": 6.11}, "structure": {"cell": {"a": 11.034, "b": 12.09, "c": 6.912}, "sites": [["Rb", "4b", 0.25, 0.0832, -0.0013], ["Sr", "4a", 0, 0, 0.4664], ["Sr", "4b", 0.25, 0.353, 0.2449], ["Sr", "8c", 0.0297, 0.2855, 0.6132], ["B", "4a", 0, 0, 0.8976], ["B", "4b", 0.25, 0.1248, 0.4373], ["B", "4b", 0.25, 0.3297, 0.8254], ["O", "4a", 0, 0, 0.0962], ["O", "4b", 0.25, 0.0421, 0.5715], ["O", "4b", 0.25, 0.3505, 0.6303], ["O", "8c", 0.0254, 0.4031, 0.2977], ["O", "8c", 0.1416, 0.1677, 0.3619], ["O", "8c", 0.1416, 0.3143, 0.9259]], "relaxed_in": "r²SCAN", "starting_structure": "a calculated one from the Materials Cloud three-dimensional crystals database, as copied in the data set Massive Atomic Diversity"}, "ground_state": {"method": "r²SCAN", "program": "dft", "energy_above_hull_meV_per_atom": 0, "band_gap_eV": 5.09, "magnetic_order": "none"}, "notes_on_the_results": {"notes": ["The valence bands are as high at the zone-boundary point k = (0, 1, 0), to within 0.01 eV.", "Spin–orbit coupling doesn't change the gap in r²SCAN on this structure, and so is taken not to change HSE06's."], "on_the_method": {"known_error": "In our tests on 19 crystals other than halides to which it gave over 6 eV, HSE06 missed the measured gap, mostly an edge of absorption, by 0.65 eV on average, and was usually too narrow."}}, "run_times": {"this_property": ["HSE06 single point with band energies (34 atoms, 18 k-points, bands at 4 k-points): 54 s on 16 vCPUs (AMD EPYC).", "r²SCAN+SOC single point with band energies (34 atoms, 24 k-points, with a search for the band edges over many further k-points): 2.5 min on 16 vCPUs (AMD EPYC).", "Together these used 54 vCPU-minutes.", "Of these, the runs added for a study of the band edges with spin–orbit coupling (methods run: r²SCAN+SOC) used 40 vCPU-minutes.", "A calculation may also rest on runs that weren't added for it."]}}